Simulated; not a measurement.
{"formula": "Y6CO2N3", "space_group": "C2/m", "property": "electric field gradients and quadrupole couplings", "method": {"name": "r²SCAN", "program": "dft", "known_error": "In our tests on 74 crystals, 83 quadrupole couplings of various elements lay typically 10% from the measured ones, and within 25% four times in five, though small ones can be far off."}, "notes": ["The gradients are for atoms at rest. Vzz is the tensor's principal value of largest size. A coupling is the size of eQVzz/h, for the isotope's tabulated quadrupole moment Q (Stone, IAEA, INDC(NDS)-0833, 2021). A site's number counts its element's sites in the structure's order."], "caution": "Some of these results are doubtful; see the notes after them.", "structure": {"cell": {"a": 5.995, "b": 10.382, "c": 6.004, "beta": 109.45}, "sites": [["Y", "4i", 0.2445, 0, 0.746], ["Y", "8j", 0.2497, 0.1645, 0.256], ["C", "2a", 0, 0, 0], ["O", "4g", 0, 0.3338, 0], ["N", "2d", 0, 0.5, 0.5], ["N", "4h", 0, 0.1663, 0.5]], "relaxed_in": "r²SCAN", "starting_structure": "a calculated one from the Alexandria database"}, "values": {"sites": {"Y1": {"Vzz_1e21_V_per_m2": -8.99, "asymmetry": 0.05}, "Y2": {"Vzz_1e21_V_per_m2": -9.16, "asymmetry": 0.08}, "C": {"Vzz_1e21_V_per_m2": -0.33, "asymmetry": 0.23}, "O": {"Vzz_1e21_V_per_m2": 0.14, "asymmetry": 0.25, "isotope": "17O", "quadrupole_coupling_size_MHz": 0.084, "highest_NQR_line_MHz": 0.025}, "N1": {"Vzz_1e21_V_per_m2": 0.79, "asymmetry": 0.78, "Vzz_axis": "at 80° to its shortest bond (to Y)", "isotope": "14N", "quadrupole_coupling_size_MHz": 0.391, "highest_NQR_line_MHz": 0.369}, "N2": {"Vzz_1e21_V_per_m2": 0.43, "asymmetry": 0.64, "Vzz_axis": "at 45° to its shortest bond (to Y)", "isotope": "14N", "quadrupole_coupling_size_MHz": 0.21, "highest_NQR_line_MHz": 0.192}}}, "ground_state": {"method": "r²SCAN", "program": "dft", "energy_above_hull_meV_per_atom": 0, "magnetic_order": "none"}, "notes_on_the_results": {"notes": ["By Löwdin's projections, N1's p orbital along the axis of Vzz holds 1.41 electrons, and the two across it 1.43 each on average; N2's p orbital along the axis of Vzz holds 1.42 electrons, and the two across it 1.43 each on average. These counts move charge from anions to cations, so they compare only between sites with like neighbours, and to about 0.03 electron. In our tests an imbalance of under 0.2 electron followed the gradient poorly.", "At Y1, Y2, C and O, a coarser mesh of k-points may change the gradient by up to a quarter, or by 0.04 × 10²¹ V/m² where it is small."]}, "run_times": {"this_property": ["r²SCAN single point with electric field gradients, 2 runs (12 atoms): 11 s (525 k-points) and 16 s (972 k-points) on 16 vCPUs (AMD EPYC).", "r²SCAN single point (12 atoms, 525 k-points): 17 s on 16 vCPUs (AMD EPYC).", "Together these used 12 vCPU-minutes."]}}